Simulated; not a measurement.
{"title": "Ligand's removal by adsorbed hydrogen, on bare Co(0001): first HF dissociates at a bond to H; and in this step the two parts join again and leave", "sort": "ligand's removal by adsorbed hydrogen", "process": "Steps of this sort occur in the reducing step of a metal's deposition. These molecules and this surface are one of many combinations that were calculated for comparison, and need not be a working process.", "equation": "F* + H* → HF", "notation": "A star marks what is bound to the surface.", "surface": "bare Co(0001), carrying the product of HF → F* + H*", "molecules": ["HF, hydrogen fluoride"], "series": [{"series": "on several surfaces: first HF dissociates at a bond to H; and in this step the two parts join again and leave", "what_changes": "the surface", "here": "bare Co(0001)"}, {"series": "on bare Co(0001): first HL dissociates at a bond to H; and in this step the two parts join again and leave", "what_changes": "the ligand L", "here": "F"}], "method": {"slab": "The slab was cut from the bulk crystal, with 4 atomic layers. The lowest 2 are held at the bulk's places. The cell has r²SCAN+rVV10's own lattice constants. For this record DFT relaxed all but the 32 held atoms of the slab's 66 (Co₆₄HF), in a periodic cell of 9.85 by 9.85 Å at 120° (0.84 nm²) that is 22.5 Å high.", "dft": "Plane-wave PAW DFT in our DFT code, with a cutoff of 570 eV (around which the plane waves fade out), a 3×3 mesh of k-points shifted from Γ by 0.5 and 0.5 of a step, Gaussian smearing of 0.2 eV and a dipole correction. Each gas is one molecule in a box, at the same cutoff. Structures were converged on r²SCAN+rVV10's own forces, to 0.03 eV/Å unless a doubt says otherwise, by our optimiser, in which a learned potential only chooses the next point. Each energy is then a single point with a search for lower electronic states, magnetic ones included. That search keeps the metal's magnetic order.", "search": "Paths were searched with the potential PET-MAD (PET-MAD-S 1.6, learned from r²SCAN without spin), with D3(BJ) added. From 1 choice of reacting atoms it relaxed 190 poses with the bonds half made, tried to climb from 2 of them to saddles, and drove the bonds from 20 other starts, and found 6 paths, repeats included. A second learned potential made 123 further searches for saddles. The path that is given began as the second potential's proposal. 4 of the lowest paths were then tried in DFT. The record gives one that runs downhill from the gas if there is one, and otherwise the lowest, preferring those without side reactions. Each saddle has a negative curvature in DFT, and was followed down on both sides. A lower path, or another reaction altogether, may exist.", "zero_point_terms": "They are harmonic, from the vibrations of 7 atoms at and around the reacting bonds, with all the others held. Each is for r²SCAN+rVV10's own states, and needn't suit a method whose value is between others."}, "known_errors": ["Too few measurements were found to check this sort of step. Against the barrier to H₂'s desorption from Cu(111), derived from experiments, r²SCAN+rVV10 was 0.10 eV too high (11% of its size). On the same structures the error was 0.01 eV (1%) in rev-vdW-DF2, 0.01 eV (1%) in RPBE.", "In 97 random steps of this kind, searched with one potential, a second search with twice the tries found a path more than 0.1 eV lower, or one with no barrier, in 16, where barriers averaged 0.9 eV. Three slower ones hadn't ended, and neither search can find a mechanism that wasn't among its routes.", "On our structures, mostly of non-metals, VASP's single points repeated 133 of r²SCAN+rVV10's barriers to 0.008 eV on average (1% of their mean size), and 159 reaction energies to 0.012 eV (1%). A finer k-mesh moved such values by under 0.01 eV on average (under 1%), and by 0.17 eV at most.", "Energies are electronic ones, extrapolated to no smearing, with no zero-point, thermal or entropy terms and no spin–orbit coupling. They hold for this slab and coverage, and the slab's size wasn't varied for this case."], "reacting_bonds": {"site_and_mechanism": "from neighbouring sites", "bonds_to_form": ["H66–F65"], "bonds_free_to_break_or_stay": ["H66–Co51", "H66–Co52", "H66–Co63", "F65–Co49", "F65–Co52", "F65–Co64"]}, "outcome": "One saddle was found on the path.", "values": [{"quantity": "barrier", "definition": "The energy of the saddle less that of the surface before the step. The path itself starts 0.21 eV above the latter, and no barrier between those two was calculated.", "eV": {"r²SCAN+rVV10": 1.78, "rev-vdW-DF2": 1.24, "RPBE": 1.14}, "agreement": "The slab's 2 methods with dispersion span 0.54 eV, or 30% of r²SCAN+rVV10's value.", "zero_point_term_to_add_eV": {"r²SCAN+rVV10": -0.11}}, {"quantity": "reverse barrier", "definition": "The energy of the saddle less that of the path's end.", "eV": {"r²SCAN+rVV10": 0.52, "rev-vdW-DF2": 0.47, "RPBE": 0.62}, "agreement": "The slab's 2 methods with dispersion span 0.05 eV, or 10% of r²SCAN+rVV10's value.", "zero_point_term_to_add_eV": {"r²SCAN+rVV10": -0.15}}, {"quantity": "reaction energy", "definition": "The energy of the products apart less that of the surface before the step. It's negative where the step releases energy. The surface after was relaxed from this path's end, and may not be in its lowest form.", "eV": {"r²SCAN+rVV10": 1.5, "rev-vdW-DF2": 0.92, "RPBE": 0.43}, "zero_point_term_to_add_eV": {"r²SCAN+rVV10": 0.01}}, {"quantity": "reaction energy before anything leaves", "definition": "The energy of the path's end less that of the surface before the step.", "eV": {"r²SCAN+rVV10": 1.26, "rev-vdW-DF2": 0.77, "RPBE": 0.52}, "zero_point_term_to_add_eV": {"r²SCAN+rVV10": 0.04}}, {"quantity": "desorption energy of what leaves", "definition": "The energy of the products apart less that of the path's end. It includes the surface's relaxation afterwards, and no barrier to it was searched for.", "eV": {"r²SCAN+rVV10": 0.24, "rev-vdW-DF2": 0.15, "RPBE": -0.09}, "zero_point_term_to_add_eV": {"r²SCAN+rVV10": -0.03}}], "rate_constants": {"about": "log₁₀ of rates in s⁻¹ over one saddle at one site, by harmonic transition-state theory. Each takes its method's energies, and r²SCAN+rVV10's quantum vibrations of the atoms that the zero-point terms cover, with those under 50 cm⁻¹ raised to that. The spread is that of the methods with dispersion. It isn't the whole error, since tunnelling, other paths, anharmonic motion and the other atoms' entropy are left out. None is given where a barrier is too low for the theory, or from a molecule that the method binds by under 3kT. They haven't been checked against measurements, and aren't rates of growth or etching.", "tables": [{"of": "From the surface before the step over the saddle.", "rates": [{"celsius": 100, "log10_per_second": {"r²SCAN+rVV10": -9.0, "rev-vdW-DF2": -1.7, "RPBE": -0.3}, "spread_in_decades": 7.3}, {"celsius": 200, "log10_per_second": {"r²SCAN+rVV10": -4.1, "rev-vdW-DF2": 1.7, "RPBE": 2.8}, "spread_in_decades": 5.8}, {"celsius": 300, "log10_per_second": {"r²SCAN+rVV10": -0.9, "rev-vdW-DF2": 3.9, "RPBE": 4.8}, "spread_in_decades": 4.8}, {"celsius": 400, "log10_per_second": {"r²SCAN+rVV10": 1.4, "rev-vdW-DF2": 5.5, "RPBE": 6.2}, "spread_in_decades": 4.1}]}, {"of": "Backwards from the path's end over the saddle. The molecule can desorb instead, so this doesn't rank gases by how readily they react.", "rates": [{"celsius": 100, "log10_per_second": {"r²SCAN+rVV10": 7.0, "rev-vdW-DF2": 7.7, "RPBE": null}, "spread_in_decades": 0.7}, {"celsius": 200, "log10_per_second": {"r²SCAN+rVV10": 8.0, "rev-vdW-DF2": null, "RPBE": null}}, {"celsius": 300, "log10_per_second": {"r²SCAN+rVV10": 8.7, "rev-vdW-DF2": null, "RPBE": null}}, {"celsius": 400, "log10_per_second": {"r²SCAN+rVV10": 9.2, "rev-vdW-DF2": null, "RPBE": null}}]}]}, "notes": ["A separate search over sites and conformers found no product of this equation alone that lies more than 0.05 eV below this path's."], "states": {"about": "All of these are r²SCAN+rVV10's, unless a key names another method. An atom's number is its place in the cell, and a bonded neighbour is any atom within about 1.3 times the sum of the covalent radii, which at a saddle can be a mere contact. Energies count from the surface before the step, with any arriving gas far away. An imaginary wavenumber is from DFT's curvature along a direction that the optimiser's model gave, so its size is a lower limit. Stiff vibrations are the harmonic ones above 1300 cm⁻¹, of the atoms around the reacting bonds alone. Atoms' moments are Hirshfeld's. Where a molecule has no bound empty level, its LUMO is a state of its box. A d band's centre is taken from 10 eV below the Fermi level to 5 eV above. The dipole is the whole cell's, and is positive where its positive end is on top.", "in_order": [{"state": "the surface before the step", "is": "a minimum", "energy_eV": 0.0, "lengths_Å": {"H66–F65": 2.7, "H66–Co51": 1.71, "H66–Co52": 1.79, "H66–Co63": 1.76, "F65–Co49": 2.01, "F65–Co52": 2.07, "F65–Co64": 2.02}, "bonded_neighbours_Å": {"Co49": "F65 2.01, 9 Co at 2.42 to 2.56", "Co51": "H66 1.71, 9 Co at 2.41 to 2.48", "Co52": "H66 1.79, F65 2.07, 9 Co at 2.43 to 2.57", "Co63": "H66 1.76, 9 Co at 2.39 to 2.52", "Co64": "F65 2.02, 9 Co at 2.41 to 2.57", "F65": "Co49 2.01, Co64 2.02, Co52 2.07", "H66": "Co51 1.71, Co63 1.76, Co52 1.79"}, "bader_charges_e": {"Co49": 0.2, "Co51": 0.08, "Co52": 0.29, "Co63": 0.09, "Co64": 0.21, "F65": -0.71, "H66": -0.35}, "moments_muB": {"cell": 115.26, "Co49": 1.89, "Co51": 1.74, "Co52": 1.88, "Co63": 1.78, "Co64": 1.89, "F65": 0.11, "H66": 0.0}, "work_function_eV": 5.22, "d_band_centres_from_the_fermi_level_eV": {"Co49": -1.81, "Co51": -1.83, "Co52": -1.84, "Co63": -1.83, "Co64": -1.8}, "cell's_moment_by_method_muB": {"r²SCAN+rVV10": 115.3, "rev-vdW-DF2": 106.7, "RPBE": 107.8}, "dipole_e_Å": -0.03}, {"state": "the path's start", "is": "a minimum", "energy_eV": 0.21, "lengths_Å": {"H66–F65": 3.02, "H66–Co51": 1.75, "H66–Co52": 1.77, "H66–Co63": 1.75, "F65–Co49": 2.02, "F65–Co52": 2.08, "F65–Co64": 3.33}, "other_bonds_since_the_reactants": "Co53–F65 formed"}, {"state": "the saddle", "is": "a saddle", "energy_eV": 1.78, "lengths_Å": {"H66–F65": 1.34, "H66–Co51": 1.86, "H66–Co52": 1.87, "H66–Co63": 1.86, "F65–Co49": 3.53, "F65–Co52": 2.0, "F65–Co64": 3.26}, "angles_deg": {"Co51–H66–F65": 134, "Co52–H66–F65": 75, "Co63–H66–F65": 134, "Co49–F65–H66": 102, "Co52–F65–H66": 65, "Co64–F65–H66": 73}, "imaginary_wavenumber_per_cm": 1051, "bonded_neighbours_Å": {"Co49": "9 Co at 2.38 to 2.48", "Co51": "9 Co at 2.38 to 2.52", "Co52": "F65 2.00, 9 Co at 2.45 to 2.52", "Co63": "9 Co at 2.38 to 2.52", "Co64": "9 Co at 2.38 to 2.50", "F65": "Co52 2.00", "H66": "none"}, "bader_charges_e": {"Co49": 0.0, "Co51": 0.03, "Co52": 0.26, "Co63": 0.03, "Co64": 0.02, "F65": -0.66, "H66": 0.08}, "moments_muB": {"cell": 114.61, "Co49": 1.81, "Co51": 1.74, "Co52": 1.84, "Co63": 1.74, "Co64": 1.83, "F65": -0.03, "H66": -0.04}, "work_function_eV": 5.52, "dipole_e_Å": -0.17}, {"state": "the path's end", "is": "a minimum", "energy_eV": 1.26, "lengths_Å": {"H66–F65": 0.94, "H66–Co51": 2.85, "H66–Co52": 2.52, "H66–Co63": 2.84, "F65–Co49": 3.64, "F65–Co52": 2.47, "F65–Co64": 3.53}, "stiff_vibrations_per_cm": [3764], "bonded_neighbours_Å": {"Co49": "9 Co at 2.38 to 2.48", "Co51": "9 Co at 2.38 to 2.48", "Co52": "9 Co at 2.42 to 2.48", "Co63": "9 Co at 2.38 to 2.48", "Co64": "9 Co at 2.38 to 2.48", "F65": "H66 0.94", "H66": "F65 0.94"}, "bader_charges_e": {"Co49": -0.01, "Co51": -0.06, "Co52": 0.09, "Co63": -0.07, "Co64": -0.01, "F65": -0.76, "H66": 0.7}, "moments_muB": {"cell": 114.57, "Co49": 1.81, "Co51": 1.79, "Co52": 1.82, "Co63": 1.78, "Co64": 1.81, "F65": -0.01, "H66": -0.02}, "work_function_eV": 5.1, "dipole_e_Å": 0.03}, {"state": "the surface after the step", "is": "a minimum", "bonded_neighbours_Å": {"Co49": "9 Co at 2.39 to 2.46", "Co51": "9 Co at 2.39 to 2.46", "Co52": "9 Co at 2.39 to 2.46", "Co63": "9 Co at 2.39 to 2.46", "Co64": "9 Co at 2.39 to 2.46"}, "bader_charges_e": {"Co49": -0.02, "Co51": -0.02, "Co52": -0.02, "Co63": -0.02, "Co64": -0.02}, "moments_muB": {"cell": 114.56, "Co49": 1.8, "Co51": 1.8, "Co52": 1.8, "Co63": 1.8, "Co64": 1.8}, "work_function_eV": 5.11, "cell's_moment_by_method_muB": {"r²SCAN+rVV10": 114.6, "rev-vdW-DF2": 106.6, "RPBE": 107.5}, "dipole_e_Å": 0.02}, {"state": "the leaving gas", "is": "a molecule of HF", "lengths_Å": {"H66–F65": 0.92}, "stiff_vibrations_per_cm": [4094], "bonded_neighbours_Å": {"F65": "H66 0.92", "H66": "F65 0.92"}, "bader_charges_e": {"F65": -0.72, "H66": 0.72}, "homo_lumo_gap_eV": {"r²SCAN+rVV10": 9.74}}]}, "structures": {"about": "Positions in Å of the reacting groups and the atoms that hold them, with the vacuum along +z. The slab is periodic in its plane, so two bonded atoms may be printed a cell apart. The minima and saddles are r²SCAN+rVV10's.", "the path's start": "Co49 -3.71 9.25 12.09; Co51 -1.24 4.98 12.01; Co52 -2.47 7.10 12.12; Co53 -1.22 9.24 12.09; Co63 -3.69 4.98 12.02; Co64 -4.98 7.10 11.97; F65 -2.47 8.61 13.55; H66 -2.46 5.62 13.08", "the saddle": "Co49 -3.70 9.26 11.97; Co51 -1.24 4.94 11.99; Co52 -2.47 7.14 12.10; Co53 -1.23 9.26 11.97; Co63 -3.69 4.94 12.00; Co64 -4.94 7.10 11.97; F65 -2.46 6.68 14.05; H66 -2.47 5.63 13.21", "the path's end": "Co49 -3.70 9.26 11.98; Co51 -1.23 4.97 11.97; Co52 -2.47 7.12 12.04; Co53 -1.23 9.26 11.98; Co63 -3.70 4.97 11.97; Co64 -4.94 7.11 11.98; F65 -2.47 6.94 14.50; H66 -2.48 6.02 14.31"}, "run_times": ["search for the lowest product with the learned potential PET-MAD and D3(BJ), 2 runs (66 atoms): 115 to 296 s each on 16 vCPUs (AMD EPYC).", "first guesses at the step's saddles with the learned potential PET-MAD and D3(BJ), 2 runs (66 atoms): 133 to 282 s each on 16 vCPUs (AMD EPYC, Intel Xeon).", "relaxations with a learned potential, and not DFT, 2 runs (64 to 66 atoms): 5 to 34 s each on one shared H100.", "checks of the proposed structures with the learned potential PET-MAD and D3(BJ), 3 runs (66 atoms): 15 to 61 s each on 8 vCPUs (AMD EPYC, Intel Xeon).", "r²SCAN+rVV10 relaxation in our DFT code, with the learned potential PET-OMat choosing the steps, 4 runs (64 atoms): 464 to 780 s each on 16 vCPUs (AMD EPYC, Intel Xeon).", "r²SCAN+rVV10 single point in our DFT code, with a search for lower electronic states, 12 runs (64 to 66 atoms): 255 to 1,083 s each on 16 vCPUs (AMD EPYC, Intel Xeon).", "r²SCAN+rVV10 relaxation of a molecule in our DFT code, with the learned potential PET-MAD choosing the steps, 2 runs (2 atoms): 13 to 42 s each on 8 vCPUs (AMD EPYC, Intel Xeon).", "r²SCAN+rVV10 single point of a molecule in our DFT code, with a search for lower electronic states, 2 runs (2 atoms): 13 to 49 s each on 8 vCPUs (AMD EPYC, Intel Xeon).", "r²SCAN+rVV10 relaxation in our DFT code, with the learned potential PET-MAD choosing the steps, 5 runs (66 atoms): 521 to 963 s each on 16 vCPUs (AMD EPYC, Intel Xeon).", "search for the step's paths with the learned potential PET-MAD and D3(BJ) (66 atoms): 1,206 s on 16 vCPUs (AMD EPYC).", "searches for saddles and their ends with a learned potential, and not DFT, 3 runs (66 atoms): 3 to 41 s each on one shared H100.", "turning groups about their bonds, with no energies: 2 s on 4 vCPUs (AMD EPYC).", "r²SCAN+rVV10 search for saddles and their ends in our DFT code, with the learned potential PET-MAD choosing the steps (66 atoms): 4,099 s on 16 vCPUs (AMD EPYC).", "rev-vdW-DF2 single point of a molecule in our DFT code, with a search for lower electronic states (2 atoms): 17 s on 8 vCPUs (AMD EPYC 9755).", "RPBE single point of a molecule in our DFT code, with a search for lower electronic states (2 atoms): 7 s on 8 vCPUs (AMD EPYC 9755).", "rev-vdW-DF2 single point in our DFT code, with a search for lower electronic states (66 atoms): 262 s on 16 vCPUs (Intel Xeon).", "RPBE single point in our DFT code, with a search for lower electronic states (66 atoms): 438 s on 16 vCPUs (Intel Xeon).", "rev-vdW-DF2 single points on 3 structures in our DFT code, with a search for lower electronic states (66 atoms): 588 s on 16 vCPUs (AMD EPYC).", "RPBE single points on 3 structures in our DFT code, with a search for lower electronic states (66 atoms): 820 s on 16 vCPUs (AMD EPYC 9755).", "r²SCAN+rVV10 force constants by finite differences in our DFT code, 4 runs (64 to 66 atoms): 2,425 to 3,419 s each on 16 vCPUs (AMD EPYC, Intel Xeon).", "r²SCAN+rVV10 force constants by finite differences in our DFT code (2 atoms): 48 s on 8 vCPUs (AMD EPYC 9755)."]}